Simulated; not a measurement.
{"film": "amorphous Ga–Zn oxide (Ga:Zn = 5:1)", "defect": "one H in an oxygen vacancy", "method": "Plane-wave PAW DFT in VASP 6.6.1, with the potentials In_d, Ga_d_GW, Zn, O and H, at 450 eV, in a periodic amorphous cell of about 72 metal atoms, made self-consistent at the one k-point (¼, ¼, ¼). Each run begins with a rough one in PBEsol, which in a charged cell gives a BRMIX warning, as it starts from neutral atoms. Every run is a single point at a structure that r²SCAN relaxed in our DFT code, in a cell that a learned potential had quenched. A defect's structure is a minimum from a search about one site. It needn't be the lowest there, nor its charge the stable one. The cell has one defect for about 100 O, and a uniform background cancels any charge. Its O are matched to the perfect film's by the least movement, which also names any vacant site, and a distance from the defect is from the nearest of that site and its H. r²SCAN and LAK are meta-GGAs, and HSE06 is a screened hybrid. A shift is a core electron's binding energy, as XPS sees it, less its element's mean in the perfect cell. An initial-state shift has no hole, and is that of the depth of r²SCAN's 1s level, for the metals too. A shift with the hole comes from the cost in total energy of taking an electron from one atom's O 1s, In 3d, Ga 2p or Zn 2p shell and out of the cell, while the valence electrons relax, without spin, and the atoms and the other core electrons are held. That cost less the 1s level's depth is set against its mean over eight O, or two atoms of that metal, drawn at random from the perfect cell, and the difference is added to the initial-state shift. A defect's cell is aligned with the perfect one on the levels of the half of the atoms that lie furthest from the defect. The atoms described are any hydroxyl's O, the nearest metal to any H on metal and, where electrons are trapped, the nearby metal or pair of metals whose spheres gain most s electrons in r²SCAN. Beside an H, those must also match the metals that hold the electrons in our DFT code. If that leaves no O or no metal, the most changed one is added, which is that within 4 Å whose 1s level the defect moves most, up or down. In, Ga and Zn count as bonded to O within 2.65, 2.35 and 2.5 Å, and to H within 2.45, 2.2 and 2.25, and H to O within 1.3.", "film's_making": "The film is modelled by 8 cubic, periodic and stoichiometric cells of 174 atoms, with no surface and no hydrogen of their own. A learned potential cooled each from a melt, at 10 K/ps from 1,900 to 700 K, at no pressure. r²SCAN relaxed the cells to zero pressure, though a cube keeps a shear stress of about 1 GPa, and aged them: it put a vacancy (neutral, and +2) or a proton at each O, or a hydride beside each metal atom, relaxed, undid that and relaxed again, and kept any form that was over 0.04 eV lower with no O–O or metal–metal bond. A wider search can still find lower ones. A sputtered or ALD film isn't made so, and its structure may differ.", "known_errors": "An initial-state shift can have the wrong sign beside a defect: in our first 450 or so defects, r²SCAN's hole added 0.4 to 1.0 eV at a hydroxyl, and took 0.3 to 1.0 eV from a metal with trapped electrons, 0.2 ± 0.1 from a hydride's metal and 0.1 ± 0.2 from an O beside a vacancy. Beside a charged defect that was alone, with no free carriers, the shifts would be roughly 0.2 eV higher for each positive charge and lower for each negative one, which can be 100% of them, and that isn't added. The few drawn atoms leave the zero of the shifts with a hole unsure by about 0.04 eV, or 8% of a shift of 0.5 eV. In five defects' cells, a cutoff of 600 eV or four k-points moved r²SCAN's shifts by at most 0.01 eV, or 2% of their mean size. Between gases, such shifts were within about 5% of those of PySCF with all electrons, though each metal had only two or three gases. No larger cell was tried, and no second code has repeated a film.", "lab_check": "Against hydroxyls' measured O 1s shifts in eight crystalline hydroxides and oxyhydroxides, r²SCAN's were 14% (0.16 eV) off on average, mostly too small, which passes our bar of 25%. LAK's and HSE06's were 12% off. In amorphous InGaZnO₄, ZnGa₂O₄ and ZnAl₂O₄, seven separations of O 1s from a metal's line, less the same in that metal's own oxide, were 92% (0.23 eV) off in r²SCAN, which misses that bar, though the sources themselves scatter by 0.1 to 0.3 eV. The shifts of metal–metal bonds in GaSe and InSe had the right sign and were 33% too small, but are too few for a test. No shift at a vacancy or a hydride was checked.", "series": "XPS shifts: single H atoms in oxygen vacancies in amorphous Ga–Zn oxide (Ga:Zn = 5:1)", "cell": {"name": "cell 7, site 72", "atoms_with_no_defect": "Ga60 Zn12 O102", "side_Å": 12.86, "film's_density_g/cm³": 5.2}, "charge": "+1", "hydrogen_is": "H on metal", "metals_about_the_vacant_site_in_the_perfect_film": "Ga3", "atoms_within_4_Å_of_the_defect_or_described_below,_by_their_numbers_in_this_cell,_xyz_in_Å": "the vacant site: -0.11 -0.07 0.10; H 173: 0.00 0.00 0.00; Ga 14: 1.56 0.01 -0.03; Ga 39: -0.96 -1.97 1.04; O 167: -1.71 1.65 0.50; O 149: -0.02 -2.44 -0.43; Ga 28: -1.62 1.34 -1.30; O 127: -0.54 -1.09 2.65; O 161: -2.59 -1.12 0.82; O 74: 2.19 -0.57 1.64; O 163: 2.16 1.73 -0.40; Ga 0: -0.69 2.07 2.00; O 171: 2.44 -1.11 -1.17; O 99: -0.22 2.00 -2.24; O 138: 0.95 1.53 2.51; O 140: 0.30 -0.87 -3.02; O 84: -2.47 -0.11 -2.03; Ga 37: 1.05 -0.24 3.19; Ga 23: -3.05 0.56 1.49; Ga 17: 1.14 2.88 -1.38; Ga 41: 1.42 -2.25 -2.28; O 153: -2.08 1.18 3.00; Zn 62: -1.55 -1.38 -3.18", "atoms": [{"line": "O 1s of atom 167", "is": "the most changed O within 4 Å", "neighbours_(and_how_many_O_each_metal_has)": "Ga at 1.83 Å (4 O), Ga at 1.86 Å (4 O), Ga at 1.99 Å (5 O)", "from_the_defect_Å": 2.38, "in_the_perfect_film": "Ga at 1.87 Å (4 O), Ga at 1.89 Å (4 O), Ga at 1.98 Å (5 O)", "moved_from_there_Å": 0.23, "initial-state_shift_in_r²SCAN_eV": 0.36, "of_which_the_change_from_the_perfect_film_eV": 0.4, "shift_with_the_hole_eV": {"r²SCAN": 0.29, "LAK": 0.3, "HSE06": 0.31}}, {"line": "Ga 2p of atom 14", "is": "the nearest metal to an H on metal", "neighbours": "O at 1.83, 1.86 and 1.88 Å; H at 1.56 Å; nearest metal Ga at 3.19 Å", "from_the_defect_Å": 1.56, "in_the_perfect_film": "O at 1.81, 1.83, 1.84 and 1.86 Å; nearest metal Ga at 3.14 Å", "moved_from_there_Å": 0.14, "initial-state_shift_in_r²SCAN_eV": -0.53, "of_which_the_change_from_the_perfect_film_eV": 0.06, "shift_with_the_hole_eV": {"r²SCAN": -0.62, "LAK": -0.69, "HSE06": -0.68}}], "other_atoms_within_4_Å": {"columns": "the atom (and its neighbours), its distance from the defect in Å, its initial-state shift in r²SCAN, and the change in that from the perfect film, in eV", "rows": ["Ga 39 (4 O, was 5 O) 2.28 0.10 0.24", "O 149 (Ga3) 2.43 -0.34 0.18", "Ga 28 (4 O) 2.47 0.13 0.29", "O 127 (Ga4) 2.78 0.18 0.23", "O 161 (Ga3) 2.79 0.01 0.17", "O 74 (Ga3) 2.79 -0.25 -0.07", "O 163 (Ga2Zn) 2.80 -0.43 -0.14", "Ga 0 (4 O) 2.92 0.01 0.07", "O 171 (Ga3) 2.93 -0.75 -0.04", "O 99 (Ga2Zn) 3.01 0.19 0.09", "O 138 (Ga2Zn) 3.08 -0.17 0.08", "O 140 (Ga2Zn) 3.15 -0.60 -0.05", "O 84 (Ga2Zn) 3.18 0.24 0.29", "Ga 37 (5 O) 3.30 0.09 0.03", "Ga 23 (5 O) 3.31 0.21 0.12", "Ga 17 (4 O) 3.39 -0.01 -0.04", "Ga 41 (6 O) 3.50 -0.54 0.06", "O 153 (Ga3Zn) 3.73 0.27 0.10", "Zn 62 (4 O) 3.80 -0.23 0.00"]}, "initial-state_shifts_in_r²SCAN_of_the_cell's_101_O": {"mean_change_from_the_perfect_film_of_the_12_within_4_Å_eV": 0.1, "greatest_eV": {"here": 0.95, "at_the_same_sites_in_the_perfect_film": 0.88}, "number_over_+0.8_eV": {"here": 4, "at_the_same_sites_in_the_perfect_film": 3}}, "rough_addition_to_the_shifts_beside_the_defect_if_it_were_alone,_with_no_background_or_free_carriers,_as_a_point_charge_in_the_film's_calculated_static_permittivity_eV": 0.24, "mean_seconds_for_one_hole_on_16_vCPUs,_with_the_last_two_starting_from_r²SCAN's_orbitals": {"the start in PBEsol": 258, "r²SCAN": 361, "LAK": 360, "HSE06": 3059}, "run_times": ["r²SCAN ground state, with core levels and field gradients, in VASP, 2 runs (174 atoms): 403 to 826 s each on 16 vCPUs (AMD EPYC).", "single points with a core hole in r²SCAN, then LAK, then HSE06, in VASP, 2 runs (174 atoms): 3,739 to 4,340 s each on 16 vCPUs (AMD EPYC).", "LAK ground state, with core levels and field gradients, in VASP (174 atoms): 917 s on 16 vCPUs (AMD EPYC).", "HSE06 ground state, with core levels and field gradients, in VASP (174 atoms): 4,421 s on 16 vCPUs (AMD EPYC)."]}